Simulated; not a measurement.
{"formula": "Ba2NbN3", "space_group": "C2/c", "property": "relaxed structure and formation energy", "method": {"name": "r²SCAN", "program": "dft", "known_error": "On compounds other than oxides and halides in our tests, it missed measured formation enthalpies by 0.06 eV per atom and volumes by 1.6% on average. Its competing phases and elements may have used any of our builds. Put on one zero, their energies agreed within 0.13 meV per atom in nine of ten, but about one magnetic run in fifty ended in another state."}, "notes": ["A learned potential took the relaxation's first steps, and DFT finished it. No distortion of lower symmetry was looked for, except any that an order of spins or orbitals brings, so the crystal may be unstable against one.", "The hull is built from a list of measured and predicted phases of these elements, in the same method. Most of those were relaxed by a learned potential and then loosely by DFT, which in a few left the potential's cell as it was.", "In our tests the cohesive energies of 22 transition metals missed by 0.4 eV per atom on average, and a compound carries its elements' errors in proportion.", "A label such as Ba1 counts that element's sites, in the structure's order.", "The formation energy is relative to bcc Ba, bcc Nb and N₂ molecules.", "The gap in r²SCAN is typically 20 to 30% too narrow, by our tests."], "values": {"formation_energy_eV_per_atom": -1.258, "energy_above_hull_meV_per_atom": 0, "cohesive_energy_eV_per_atom": 5.4, "band_gap_eV": 2.32, "gap_is_direct": false, "least_direct_gap_eV": 2.34, "density_g_per_cm3": 5.62, "volume_Å3_per_atom": 20.17, "magnetic_order": "none", "dimensions_of_bonding": 3, "is_polar": false, "nearest_neighbours_Å": {"Nb–N": 1.9, "Ba–N": 2.76}, "neighbours": {"Ba1": "7 N at 2.80 to 3.32 Å", "Ba2": "7 N at 2.76 to 3.51 Å and 1 Nb at 3.44 Å [1 more N at 3.80 Å]", "Nb": "4 N at 1.90 to 2.00 Å [NbN₄ tetrahedron, angles 105 to 114°]", "N1": "2 Nb at 1.99 Å (174° apart) and 4 Ba (2 at 3.00 and 2 at 3.17 Å)", "N2": "2 Nb at 2.00 Å (132° apart) and 4 Ba (2 at 2.89 and 2 at 3.45 Å)", "N3 and N4": "1 Nb at 1.90 to 1.92 Å and 5 Ba (4 at 2.76 to 3.10 and 1 at 3.32 to 3.51 Å)"}, "shortest_distances_of_other_pairs_Å": {"Nb–Nb": 3.65, "Ba–Ba": 3.8}, "lowest_mixture_of_other_formulas": [{"formula": "Ba16Nb5N19", "space_group": "P-1", "share_of_atoms": 0.741, "formation_energy_eV_per_atom": -1.122, "structure_is_from": "the Materials Project"}, {"formula": "BaNb2N4", "space_group": "Pa-3", "share_of_atoms": 0.259, "formation_energy_eV_per_atom": -1.197, "structure_is_from": "the Materials Project"}], "energy_above_that_mixture_meV_per_atom": -116}, "structure": {"cell": {"a": 6.174, "b": 11.815, "c": 13.278, "beta": 91.49}, "sites": [["Ba", "8f", 0.2426, 0.1138, 0.4237], ["Ba", "8f", 0.2464, 0.1986, 0.8569], ["Nb", "8f", 0.2386, 0.498, 0.3338], ["N", "4e", 0, 0.0063, 0.25], ["N", "4e", 0, 0.567, 0.25], ["N", "8f", 0.1852, 0.3435, 0.3707], ["N", "8f", 0.223, 0.0895, 0.0495]], "relaxed_in": "r²SCAN", "before_relaxation": {"source": "a calculated one from the Materials Project", "space_group": "C2/c", "cell": {"a": 6.217, "b": 11.906, "c": 13.357, "beta": 91.46}, "sites": [["Ba", "8f", 0.242, 0.1136, 0.423], ["Ba", "8f", 0.246, 0.1984, 0.8572], ["Nb", "8f", 0.2387, 0.4974, 0.3342], ["N", "4e", 0, 0.0052, 0.25], ["N", "4e", 0, 0.5657, 0.25], ["N", "8f", 0.1863, 0.3424, 0.371], ["N", "8f", 0.2231, 0.0895, 0.0488]]}}, "notes_on_the_results": {"notes": ["Through its 7 N, Ba1 shares a face with 1 Ba, edges with 8 Ba and 4 Nb, and corners with 7 Ba and 1 Nb. Through its 7 N, Ba2 shares faces with 2 Ba, edges with 7 Ba and 3 Nb, and corners with 5 Ba and 3 Nb. Through its 4 N, Nb shares edges with 7 Ba, and corners with 4 Ba and 2 Nb (Nb–N–Nb 132 to 174°).", "Another structure of this formula, one built by analogy with a form of Ba₂VN₃, in space group Cmce, lies 6 meV per atom above the crystal.", "The relaxed crystal is itself among the listed phases, one from the Materials Project, and the Materials Project or the COD lists a sample in its space group.", "No moments survive from a start with parallel spins.", "The band gap is indirect, from the zone-boundary point k = (0, 1, 0) to a point near k = (0, 0.75, 0). At their nearest, the two edges' k-points lie 0.13 Å⁻¹ apart. The least direct gap lies at a point near k = (0, 0.8, 0). Here k is in the reciprocal axes of the conventional cell."]}, "run_times": {"relaxation_and_ground_state": ["r²SCAN single point, 2 runs (24 atoms): 10 s (24 k-points, spin-polarised) and 15 s (108 k-points) on 16 vCPUs (AMD EPYC).", "r²SCAN relaxation (24 atoms, 24 k-points, 6 steps): 9 s on 16 vCPUs (AMD EPYC).", "r²SCAN single point with band energies, 2 runs (24 atoms, 24 k-points): 9 s (bands at 15 k-points) and 13 s (bands at 50 k-points) on 16 vCPUs (AMD EPYC).", "Together these used 15 vCPU-minutes."]}}